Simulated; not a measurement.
{"material": "amorphous Si₀.₈Al₀.₂O₁.₆₃N₀.₁₈ on GaN", "family": "amorphous insulators on GaN and silicon carbide", "design": {"channel": "GaN", "host": "Si", "guest": "Al", "share": 0.2, "nitrogen": 0.1}, "what": "band alignment of amorphous Si₀.₈Al₀.₂O₁.₆₃N₀.₁₈ on GaN(0001)", "method": "The line-up is the mean of 10 stacks in r²SCAN, and the insulator's edges are the median of 6 vibrating cells in dielectric-dependent PBE0. All were quenched with the learned potential PET-MAD. The channel's edges are HSE06's, with spin–orbit coupling. The code is our DFT code, but for the channel's lattice and spin–orbit shift and the permittivity, which are VASP's. The interfaces are abrupt, with no interlayer. A stack has a gap if r²SCAN gives it over 0.3 eV at its one k-point. The others are averaged in, and the barriers are unsound if they are the majority. The optical permittivity is from r²SCAN in VASP.", "check_against_measurements": {"summary": "Barriers for holes were compared with 18 photoemission values from three groups, mostly of simple oxides on GaN. A change of insulator within one group's values was 0.63 eV off, against 1.03 eV for predicting no change, but among the metal oxides alone it was hardly better than predicting no change. Barriers for electrons failed the same check (1.6 eV off, no better than no change), and oxynitrides, the interface's own dipole and the other properties are unchecked.", "properties": {"barrier for holes": {"bar": "missed, with an error in a change of 0.63 eV, where 0.5 was allowed and predicting no change gives 1.03", "least_change_taken_as_resolved": "0.65 eV"}}, "failed": {"barrier for electrons": "an error in a change of 1.63 eV, against a bar of 0.50 and 1.60 for predicting no change"}}, "known_limit": "Against 12 measured cases on GaN and SiC, ten of this method's conduction edges were within about 0.8 eV, as often high as low. MgO's was about 3 eV too low, and that of an oxide of Al and Ti 1.5 eV too high. So a change in the barrier for electrons between insulators was no better than predicting none.", "caveats": ["By our own rule, a cell is partly crystallised if its cations' strongest Bragg peak is over half a perfect crystal's. Glassy ones have 0.15 to 0.4 of it, and some lie between.", "The hybrid's gaps of these glasses can miss those of real films by about 2 eV either way. Silica's is 9.9 eV against a measured 8.9 (Afanas'ev and Stesmans, 2000), and MgO's barriers on GaN are 2.3 eV for holes and 0.1 for electrons, against a measured 1.2 and 2.8 (Supardan and colleagues, 2019)."], "against_photoemission": "This very pair wasn't compared. In the check's SiO₂ on GaN, the barrier for holes is within 0.1 eV of the median of 2 series of measurements (whose values span 1.2 eV). Nitrogen moves the valence edge, and this design may miss by another amount.", "percent_of_stacks_with_a_gap": 60.0, "channel_gap_ev": 3.154, "values": {"electron_barrier_ev": 3.988, "hole_barrier_ev": 1.082, "insulator_gap_ev": 8.224, "density_g_cm3": 2.386, "optical_permittivity": 2.345}, "standard_errors_of_sampling": {"electron_barrier_ev": 0.168, "hole_barrier_ev": 0.259, "insulator_gap_ev": 0.168, "density_g_cm3": 0.049, "optical_permittivity": 0.035}, "partly_crystallised_but_counted_with_the_rest": {"stacks": "0 of 10", "cells_of_the_glass": "0 of 6"}, "definitions": "The barrier for holes is the channel's valence edge less the insulator's, and that for electrons is the insulator's conduction edge less the channel's. By our own rule, the glass's valence edge passes over one filled level for every 20 anions, which in oxides usually puts it 0.2 to 0.7 eV under the highest, and with nitrogen can put it further. Its conduction edge passes over up to as many empty levels that are spread over fewer than ten atoms.", "run_times": ["r²SCAN and HSE06 on the channel's crystal in our DFT code (4 atoms): 11 s on 16 vCPUs (Intel Xeon).", "melt, quench and vibrations of the glass with PET-MAD, 6 runs (118 atoms): 1,769 to 3,896 s each on 4 vCPUs (AMD EPYC).", "r²SCAN relaxation of the glass in our DFT code, 6 runs (118 atoms): 90 to 330 s each on 16 vCPUs (AMD EPYC, Intel Xeon).", "levels of the glass in our DFT code, once with HSE06 and twice with dielectric-dependent PBE0, 6 runs (118 atoms): 316 to 517 s each on 16 vCPUs (AMD EPYC, Intel Xeon).", "melt and quench of the insulator on the channel with PET-MAD, 10 runs (303 atoms): 811 to 2,519 s each on 16 vCPUs (AMD EPYC, Intel Xeon).", "r²SCAN relaxation of the stack in our DFT code, 10 runs (393 atoms): 406 to 1,847 s each on 16 vCPUs (AMD EPYC, Intel Xeon)."]}